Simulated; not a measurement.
{"formula": "RbSm2CuSe4", "space_group": "Cmcm", "property": "band gap", "method": {"name": "HSE06, without phonons or spin–orbit coupling", "program": "our DFT code", "known_error": "In our tests on 80 compounds of Cu or Ag, HSE06 missed the measured gap by 0.35 eV on average, and was usually too narrow."}, "notes": ["Real 4f levels can lie within the gap, and absorb light below it.", "Coordinates of k are in the reciprocal axes of the conventional cell.", "The remaining notes are on the crystal's structure and ground state.", "Sm is calculated as trivalent, with its 4f electrons held in the core, so their moment and levels are left out. Its PAW file is pslibrary's, regenerated with an added f projector that was set by agreement with VASP.", "Sm's empty 4f level may really lie below the conduction band, and narrow the gap."], "structure": {"cell": {"a": 4.165, "b": 14.339, "c": 14.424}, "sites": [["Rb", "4c", 0, 0.1086, 0.25], ["Sm", "8f", 0, 0.3652, 0.0628], ["Cu", "4c", 0, 0.838, 0.25], ["Se", "4a", 0, 0, 0], ["Se", "4c", 0, 0.43, 0.25], ["Se", "8f", 0, 0.2638, 0.6132]], "relaxed_in": "r²SCAN+rVV10", "starting_structure": "a measured one from the Crystallography Open Database"}, "values": {"band_gap_eV": 1.59, "gap_type": "indirect", "valence_top_at": "Γ", "conduction_bottom_at": "zone-boundary point k = (0, 1, 0)", "least_direct_gap_eV": 1.76, "least_direct_gap_at": "zone-boundary point k = (0, 1, 0)"}, "ground_state": {"method": "r²SCAN+rVV10", "program": "our DFT code", "energy_above_hull_meV_per_atom": 0, "band_gap_eV": 0.96, "magnetic_order_without_4f_moments": "none"}, "run_times": {"this_property": ["Our DFT code, HSE06 single point with band energies (16 atoms, 40 k-points, bands at 2 k-points): 2.7 min on 32 vCPUs (AMD EPYC)."]}}